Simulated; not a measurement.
{"formula": "Nb2Mn3Pt", "space_group": "R-3m", "property": "orbital make-up of the electronic states", "method": {"name": "r²SCAN, with Löwdin's projections of the states", "program": "our DFT code", "known_error": "In our tests on 61 crystals, our DFT code and VASP agreed within 0.05 eV on a centre and 1 point on a share nine times in ten, but another choice of orbitals often changes a share by 10 to 60% of itself, and typically moves a centre by 0.1 eV, or by 0.3 for an early metal's d and 0.7 for a metal's p."}, "notes": ["Our DFT code projects the states on free atoms' orbitals, made orthogonal by Löwdin's method, and our own script averages over energy, so counts and shares are approximate.", "A shell's centre is the mean energy of the middle 80% of its filled states, over all its element's atoms, and its marks are the means around their 10% and 90% points. Its count includes its share of the bonds, so a formally empty shell has one too.", "Energies are from the Fermi level, and states are counted down to −12 eV, or −17 for Nb 4d. A shell may have gaps between its marks, so its centre is a mean and needn't be a level. Weight in a distant band can pull a mark far out, and the centre too.", "Densities of states are of both spins, and are converged to about 5%, except beside narrow peaks and in dips. Those at the Fermi level are averaged over about 0.1 eV, so beside a steep edge they take in its tail.", "The rest of the states lies in shells that aren't named, such as most elements' outer s, or in no orbital, as between the atoms. Most metals' empty p shells aren't projected on, so their neighbours' counts and shares take in part of that weight.", "These states are calculated without spin–orbit coupling, which would split Pt 5d.", "The remaining notes are on the crystal's structure and ground state.", "A non-collinear magnetic order, of which none was calculated, may be lower.", "r²SCAN can give a metal moments that are too large, or that the real one lacks, and can choose the wrong order.", "r²SCAN's large moments on Mn made several metals' volumes over 5% too large in our tests."], "caution": "The crystal's structure or ground state is in some doubt; see the notes after the results.", "structure": {"cell": {"a": 5.04, "c": 12.527}, "sites": [["Nb", "6c", 0, 0, 0.3763], ["Mn", "9d", 0.5, 0, 0.5], ["Pt", "3a", 0, 0, 0]], "relaxed_in": "r²SCAN", "starting_structure": "a calculated one from the Alexandria database"}, "values": {"filled_shells": {"Nb 4d": {"electrons_per_atom": 4.4, "centre_eV": -1.91, "lower_mark_eV": -4.9, "upper_mark_eV": -0.3}, "Mn 3d": {"electrons_per_atom": 5.6, "centre_eV": -2.93, "lower_mark_eV": -4.8, "upper_mark_eV": -0.9}, "Pt 5d": {"electrons_per_atom": 8.8, "centre_eV": -4.62, "lower_mark_eV": -5.7, "upper_mark_eV": -2.2}}, "states_at_the_fermi_level_per_eV_per_atom": 0.92, "mean_states_per_eV_per_atom_in_ranges_from_the_fermi_level": {"−1.5 to 0 eV": 0.98, "−0.3 to 0 eV": 0.96, "0 to 0.3 eV": 0.83, "0 to 1.5 eV": 0.98}, "shares_at_the_fermi_level_percent": {"Nb 4d": 50, "Mn 3d": 33, "Pt 5d": 6, "the rest": 12}, "states_at_the_fermi_level_per_eV_per_atom_of_its_element": {"Nb 4d": 1.37, "Mn 3d": 0.6, "Pt 5d": 0.31}}, "ground_state": {"method": "r²SCAN", "program": "our DFT code", "energy_above_hull_meV_per_atom": 63, "magnetic_order": "antiferromagnetic"}, "notes_on_the_results": {"notes": ["Within 1.5 eV of the Fermi level the density of states, per eV and atom and averaged over about 0.1 eV, is highest (1.37) at +1.15 eV. Within 1.5 eV of the Fermi level it is lowest (0.55) at +0.40 eV.", "The remaining notes are on the crystal's structure and ground state.", "In its magnetic order, a distortion strains the crystal by up to 0.5% and shifts atoms by up to 0.07 Å, which is averaged out in the structure that is given."]}, "run_times": {"this_property": ["Our DFT code, r²SCAN single point with density of states (12 atoms, 405 k-points, 2,048-point k-mesh for the density of states, spin-polarised): 6.7 min on 16 vCPUs (Intel Xeon)."]}}